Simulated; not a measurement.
{"formula": "CeAl", "space_group": "Cmcm", "property": "a calculation that gave no result", "of": {"calculation": "a vacancy", "settings": {"element": "Al"}}, "method": {"name": "a vacancy, for the crystal as relaxed in r²SCAN", "program": "dft"}, "notes": ["The remaining notes are on the crystal's structure and ground state.", "r²SCAN leaves the 4f electron of trivalent Ce at the Fermi level, which can make an insulator a metal. A partly filled 4f shell has several states in r²SCAN, and a calculation can end in one that is up to 0.1 eV per atom above the lowest.", "r²SCAN can give a metal moments that are too large, or that the real one lacks, and can choose the wrong order."], "caution": "The crystal's structure or ground state is in some doubt; see the notes after the results.", "structure": {"cell": {"a": 9.305, "b": 7.648, "c": 5.626}, "sites": [["Ce", "8g", 0.1803, 0.3348, 0.25], ["Al", "4a", 0, 0, 0], ["Al", "4c", 0, 0.6924, 0.25]], "relaxed_in": "r²SCAN", "starting_structure": "a calculated one from the Materials Project"}, "ground_state": {"method": "r²SCAN", "program": "dft", "energy_above_hull_meV_per_atom": 13, "magnetic_order": "ferromagnetic", "kind_of_order_is_decided_in_this_method": false}, "notes_on_the_results": {"notes": ["It was stopped before it finished.", "The remaining notes are on the crystal's structure and ground state.", "A distortion to a lower symmetry shifts atoms by up to 0.01 Å, which is averaged out in the structure that is given."]}, "run_times": {"this_calculation": ["The learned potential PET-OMat, relaxations of a supercell with a vacancy (63 atoms, 5 defect positions): 43 s on 16 vCPUs (AMD EPYC).", "r²SCAN relaxation in a fixed cell, with its SCF unconverged, 5 runs (63 atoms, 15 k-points, spin-polarised): 24 to 40 min each on 16 vCPUs (AMD EPYC), summing to 2.7 h.", "r²SCAN single point, with its SCF unconverged, 4 runs (spin-polarised): from 22 min (32 atoms, 200 k-points) to 4.0 h (63 atoms, 15 k-points) on 16 vCPUs (AMD EPYC), summing to 11 h.", "r²SCAN single point, with its SCF unconverged, 2 runs (63 atoms, 100 k-points, spin-polarised): 3.1 to 4.5 h each on 32 vCPUs.", "r²SCAN single point (32 atoms, 30 k-points, spin-polarised): 20 min on 16 vCPUs (AMD EPYC).", "r²SCAN single point, 4 runs (spin-polarised): from 62 min to 4.3 h (both of those: 63 atoms, 15 k-points) on 32 vCPUs, summing to 8.8 h.", "r²SCAN relaxation in a fixed cell, 4 runs (63 atoms, 15 k-points, spin-polarised, 4 steps): 1.9 to 3.3 h each on 32 vCPUs (AMD EPYC), summing to 11 h.", "r²SCAN relaxation in a fixed cell, unfinished (63 atoms, 15 k-points, spin-polarised): 5.0 h on 32 vCPUs (AMD EPYC).", "r²SCAN single point, unfinished (63 atoms, 15 k-points, spin-polarised): 5.0 h on 16 vCPUs (AMD EPYC).", "r²SCAN single point, out of memory (63 atoms, 100 k-points, spin-polarised): 3 s on 32 vCPUs (Intel Xeon).", "Together these used 1341 vCPU-hours."]}}